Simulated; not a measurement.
{"formula": "TiMoC2", "space_group": "R3m", "property": "optical response and colour of a metal", "method": {"name": "r²SCAN", "program": "dft", "known_error": "In our tests on 21 metals, its reflectance near 633 nm missed the measured one by 4 percentage points in the median, but by 19 to 28 in copper, TiN and AuAl₂, and in an earlier test by 38 in VN."}, "notes": ["The spectrum is that of independent particles, without local fields or spin–orbit coupling. The free electrons' damping isn't calculated, but taken as 0.1 eV. The transitions between bands are smeared by 0.1 eV, and their lifetimes, which would smooth peaks and dips, are left out.", "A reflectance is a flat surface's at normal incidence, and the colour is that of its mirror reflection in daylight. They and ε are means over polarisations. The film is free-standing and has that mean ε, and the sunlight is AM1.5G. The sphere is far smaller than the wavelength, and a value for a range is a mean over photon energy. The dip is the lowest clear local minimum from 390 to 750 nm, and its place is only rough.", "The lowest plasmon is taken as the first energy at which ε₁ rises through zero with an ε₂ under 2, or under 5 if that zero is sharp. The strongest peak of energy loss can lie far higher. Over 8 eV ε₁ often grazes zero, so the plasmon can be many eV wide, and another zero could have counted. Its energy hasn't been tested against measurement."], "values": {"unscreened_plasma_energy_of_free_electrons_eV": 1.31, "least_unscreened_plasma_energy_over_polarisations_eV": 0.72, "polarisation_of_plasmon_and_onset": "across c", "lowest_plasmon_eV": 14.23, "interband_onset_eV": null, "reflectance_percent": {"450 nm": 48, "550 nm": 54, "633 nm": 61, "650 nm": 61}, "permittivity_at_633_nm": {"ε1": 20, "ε2": 42}, "dip_in_reflectance": {"wavelength_nm": 460, "reflectance_percent": 48}, "interband_ε2": {"0.5 eV": 6.9, "0.75 eV": 7.0, "1 eV": 6.7, "1.25 eV": 6.4, "1.5 eV": 8.6, "2 eV": 40, "3 eV": 25, "5 eV": 12}, "colour_CIELAB": {"L*": 79, "a*": 4, "b*": 7, "C*": 8}, "sunlight_absorbed_by_an_opaque_piece_percent": 48, "daylight_through_a_10_nm_film_percent": 16, "width_of_hyperbolic_range_eV": 0.0, "absorption_of_a_small_sphere_in_water_um2_per_um3": {"400 to 700 nm": 7.6, "700 to 1350 nm": 0.94}, "mean_interband_ε2_from_800_to_2500_nm": 6.9}, "structure": {"cell": {"a": 3.005, "c": 15.748}, "sites": [["Ti", "3a", 0, 0, 0], ["Mo", "3a", 0, 0, 0.1758], ["C", "3a", 0, 0, 0.4226], ["C", "3a", 0, 0, 0.5902]], "relaxed_in": "r²SCAN", "starting_structure": "a calculated one from the Alexandria database"}, "ground_state": {"method": "r²SCAN", "program": "dft", "energy_above_hull_meV_per_atom": 53, "magnetic_order": "none"}, "notes_on_the_results": {"notes": ["The free electrons' plasma energy is 1.31 eV (1.5 across c and 0.7 along c). The plasmon is given for light polarised across c, where the crystal conducts best. That polarisation's ε₁ first rises through zero at 0.24 eV, but with an ε₂ of 26 that is too damped to count as a plasmon. The lowest zero that is sharp, or has little loss, is the plasmon at 14.23 eV.", "Up to 8 eV, the mean ε₂ of the transitions between bands has local peaks of 42 at 1.9 eV and 28 at 3.1 eV. For light polarised across c, the ε₂ of the transitions between bands is already over 1 at 0.3 eV, the lowest energy that is looked at, so no onset is given. A clear window, in which it stays under 1 just above the plasmon, is looked for only where the plasmon lies under 5 eV.", "The absorption of a small sphere of it in water has no strong, clear peak between 0.5 and 5 eV, but rises to 39 μm² per μm³ by 5 eV. The sphere's plasmon needs ε₁ near −3.5 and a small ε₂.", "From 3.62 eV to 4.44 eV, ε₁ is negative for one polarisation and positive for another, and that is the widest of several such stretches. But to count as hyperbolic it has to be larger in size than ε₂ in both, and no such range is 0.05 eV wide. Within that stretch it comes nearest at 4.00 eV, where ε is −3.2 + 15i across c and 4.1 + 16i along c.", "The remaining notes are on the crystal's structure and ground state.", "The crystal lies 53 meV per atom above another structure of this formula, one from our own calculations in space group P6_3/mmc."]}, "run_times": {"this_property": ["r²SCAN single point with independent-particle optics (4 atoms, 1,372 k-points, 25 empty bands): 15 min on 4 vCPUs (AMD EPYC)."]}}